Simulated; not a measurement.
{"property": "formation energy and charge levels of a defect in a 2D semiconductor or insulator", "host": "monolayer GaS (GaSe type)", "formula": "GaS", "defect": "C on a site of Ga", "symbol": "C_Ga", "series": ["Atoms on a site of Ga, in monolayer GaS, with what is put in changing", "Monolayers with C on the site of a cation, with the host changing"], "method": "Plane-wave PAW DFT in our DFT code, on a free-standing monolayer that repeats only in its plane, with no symmetry and no vibrations. r²SCAN+rVV10 made 70 rough relaxations in a cell of 48 sites at one k-point, from different sites, remade bonds, random moves and net spins, and from the lowest neutral shapes among 120 relaxations in a learned potential. The search had no starts from the learned potential PET-MAD. In 3,051 other cases its starts gave a neutral form over 0.1 eV (4% of a typical gap) below the other first starts' in 1.0%, and such a form of another defect in 2.4%. That test covered only neutral states. r²SCAN+rVV10 relaxed the lowest few at each charge in the main cell of 144 sites at Γ, and HSE06, which has no dispersion here, relaxed the lowest few of those, and each charge's shape at the next. r²SCAN+rVV10 also tried HSE06's lowest. rev-vdW-DF2 relaxed only r²SCAN+rVV10's lowest, or failing that HSE06's. Each of these three functionals has its own lattice, which is held. Forces were brought under 0.025 eV/Å. The charges from −2 to +2 were tried. The screened hybrid is a single point on HSE06's structure. It is r²SCAN with a share of exact exchange that follows the sheet's calculated screening, from 15% at short range to 100% at long range. Spin–orbit coupling is only in the values that name it, which are single points with any moment along the normal. Each listed charge's lowest state in the main cell was tested by our DFT code's search for lower electronic states. A charged cell is corrected to a lone defect by our own form of the dielectric-slab correction (after Komsa and others, Phys. Rev. X 4, 031044), with r²SCAN+rVV10's static polarisabilities and the far atoms' potentials.", "lab_check_and_known_error": "This kind missed its lab check for levels, sites and ionisation energies, and passed it for the type of doping. The levels were measured by tunnelling in Mo and W dichalcogenides on substrates, while these sheets are free, and are themselves uncertain by 0.1 to 0.35 eV. With spin–orbit shifts added, HSE06's one-electron levels missed 21 measured depths by 0.30 eV on average (14% of the gap, against a mark of 10%), mostly by being shallower, and ordered 87% of clearly different pairs rightly. Its charge transition levels missed 12 by 0.29 eV (15%), the screened hybrid's by 0.27 (14%), and both ordered only 55% rightly. HSE06 had the measured type of doping in 24 of 26 cases, and the site, shape or spin in 10 of 14, some of them measured on thicker crystals, and two hosts' ionisation energies missed by 3% on average. Before doubtful measurements were set aside those were 25 of 29, 10 of 15 and, for three hosts, 6%. No formation energy was checked against a measurement. In r²SCAN+rVV10, and mostly in Mo and W dichalcogenides, a cell about twice as large moved formation energies and levels by 0.02 eV on average (under 1% of the mean energy or gap), though a shallow carrier's can move by 0.2. In that functional VASP repeated 49 formation energies to 0.02 eV on average (0.7% of their mean size), and 99 levels to under 0.01 eV (0.3% of the gap). In 59 cases from across this kind, a search with three times the starts found an HSE06 state that was over 0.1 eV lower (4% of a typical gap) at 10 of 195 charges, by up to 0.85 eV, though at none in a Mo or W dichalcogenide.", "definitions": "A defect counts as named while its guests stay near their sites and no other atom leaves its own by most of a bond. Other defects of the same atoms, such as swaps, weren't searched in full. Charge transition levels are thermodynamic, between the lowest shapes and spins found at each charge, and include the weakly screened energy of charging a sheet in vacuum. Of the band gaps, only the screened hybrid's and G₀W₀'s have that energy too, so a level just beyond another method's edge (a negative depth) can be inside a free sheet's gap. The screened hybrid's depths can be a few tenths of an eV too large, as its gap is mostly wider than G₀W₀'s and lacks spin–orbit coupling. A substrate or a dielectric would narrow the gap, and make donors and acceptors shallower. A carrier spreads over the cell if its mean weight on the outer half of the atoms is over 60% of that on all. A charge that is only such a carrier isn't counted, and a method that doesn't hold a charge has no value for its levels. A defect that is positive at mid-gap acts as a donor, and one that is negative as an acceptor, while a neutral one may still be a deep trap. There two charges are given where a level lies within 0.1 eV, and a neutral defect's spread carrier counts as given up. The screening length is 2π times the in-plane polarisability. One-electron levels are Kohn–Sham eigenvalues above that method's valence band, aligned by the far atoms with no charge correction. They're among the ten bands on either side of the last filled one, less those that spread over the cell. Without spin or spin–orbit coupling each holds two electrons. HSE06's solid reservoirs have r²SCAN+rVV10's cells, which are scaled to its own minimum unless they hold layers, chains or molecules. In a limit that is rich in one of the host's elements, the monolayer sets the other's, and no further compound is considered. A method in which the monolayer is unstable against its elements has no such limits. Heights count from the bent sheet, and nearest atoms are in Å from the defect's middle, with z along the normal. Moments are Hirshfeld's. A small v is a vacancy.", "notes": ["In r²SCAN+rVV10 the level to the charge +2 lies well inside the valence band, and isn't listed."], "host_values": {"lattice_constants_Å": {"HSE06": [3.598], "r²SCAN+rVV10": [3.577], "rev-vdW-DF2": [3.61]}, "bonds_in_HSE06_Å": {"Ga–S": [2.33], "Ga–Ga": [2.46]}, "band_gap_eV": {"HSE06": 3.24, "screened hybrid": 4.29, "r²SCAN+rVV10": 2.81, "rev-vdW-DF2": 2.43, "r²SCAN+rVV10 with spin–orbit coupling": 2.8, "G₀W₀ from r²SCAN, on HSE06's structure": 4.25}, "valence_band_from_the_vacuum_eV": {"HSE06": -6.78, "screened hybrid": -7.34, "r²SCAN+rVV10": -6.49, "rev-vdW-DF2": -6.45, "r²SCAN+rVV10 with spin–orbit coupling": -6.49}, "static_screening_length_in_r²SCAN+rVV10_Å": 32.8, "carriers_trapped_by_the_perfect_sheet": {"about": "In the same cells and methods, the sheet with no defect was searched for a pair of holes or of electrons that traps itself, from joined atoms and broken bonds, and in HSE06 for a single carrier, from a few distortions. A positive depth means that they are lower trapped than in the band, and a negative one that the state is metastable. No barrier to trapping was calculated, and none of this was checked against a measurement.", "states": [{"carriers": "two electrons", "structure_in_HSE06": "Of the host's atoms, these have drawn together: Ga–Ga from 4.36 to 2.71 Å. Of the host's atoms, these have drawn apart: Ga–S from 2.33 to 3.26 Å and Ga–S from 2.33 to 3.27 Å.", "transition": "(0/-2)", "below_the_conduction_band_eV": {"HSE06": -0.64, "screened hybrid": -0.13, "r²SCAN+rVV10": -0.77}}, {"carriers": "a hole", "structure_in_HSE06": "No bond is made or broken. The largest moment is 0.12 μB, on Ga.", "transition": "(+1/0)", "above_the_valence_band_eV": {"HSE06": -0.27, "screened hybrid": 0.25}}, {"carriers": "two holes", "structure_in_HSE06": "Of the host's atoms, these have drawn apart: Ga–Ga from 2.46 to 4.32 Å.", "transition": "(+2/0)", "above_the_valence_band_eV": {"HSE06": -0.43, "screened hybrid": 0.01, "r²SCAN+rVV10": -0.83}}]}, "formation_energy_eV_per_formula_unit": {"HSE06": -1.55, "r²SCAN+rVV10": -1.46, "rev-vdW-DF2": -1.28}}, "formation_energy_when_neutral_eV": {"from graphite and solid Ga (Cmce)": {"HSE06": 4.81, "r²SCAN+rVV10": 4.67, "rev-vdW-DF2": 4.49}, "on the two limits": "They are lower bounds, since a guest's own compounds with the host's elements may form first, which can raise them by several eV.", "Ga-rich, with C from graphite": {"HSE06": 4.81, "r²SCAN+rVV10": 4.67, "rev-vdW-DF2": 4.49}, "S-rich, with C from graphite": {"HSE06": 3.26, "r²SCAN+rVV10": 3.21, "rev-vdW-DF2": 3.21}}, "charge_with_the_Fermi_level_at_mid_gap": {"HSE06": "0", "screened hybrid": "0", "r²SCAN+rVV10": "0", "rev-vdW-DF2": "0"}, "charges_stable_within_the_gap": {"HSE06": [1, 0, -1], "screened hybrid": [1, 0, -1, -2]}, "charge_transition_levels": [{"transition": "(+1/0)", "from_the_vacuum_eV": {"HSE06": -5.46, "screened hybrid": -5.69, "r²SCAN+rVV10": -5.56, "rev-vdW-DF2": -5.48, "r²SCAN+rVV10 with spin–orbit coupling": -5.56}, "above_the_valence_band_eV": {"HSE06": 1.32, "screened hybrid": 1.64, "r²SCAN+rVV10": 0.93, "rev-vdW-DF2": 0.97, "r²SCAN+rVV10 with spin–orbit coupling": 0.93}, "below_the_conduction_band_eV": {"HSE06": 1.92, "screened hybrid": 2.65, "r²SCAN+rVV10": 1.87, "rev-vdW-DF2": 1.46, "r²SCAN+rVV10 with spin–orbit coupling": 1.87}}, {"transition": "(0/-1)", "from_the_vacuum_eV": {"HSE06": -4.64, "screened hybrid": -4.63, "r²SCAN+rVV10": -4.62, "rev-vdW-DF2": -4.82, "r²SCAN+rVV10 with spin–orbit coupling": -4.62}, "above_the_valence_band_eV": {"HSE06": 2.13, "screened hybrid": 2.71, "r²SCAN+rVV10": 1.88, "rev-vdW-DF2": 1.63, "r²SCAN+rVV10 with spin–orbit coupling": 1.87}, "below_the_conduction_band_eV": {"HSE06": 1.1, "screened hybrid": 1.58, "r²SCAN+rVV10": 0.93, "rev-vdW-DF2": 0.8, "r²SCAN+rVV10 with spin–orbit coupling": 0.93}}, {"transition": "(-1/-2)", "from_the_vacuum_eV": {"HSE06": -3.05, "screened hybrid": -3.23, "r²SCAN+rVV10": -3.13, "rev-vdW-DF2": -3.15, "r²SCAN+rVV10 with spin–orbit coupling": -3.13}, "above_the_valence_band_eV": {"HSE06": 3.72, "screened hybrid": 4.1, "r²SCAN+rVV10": 3.37, "rev-vdW-DF2": 3.3, "r²SCAN+rVV10 with spin–orbit coupling": 3.36}, "below_the_conduction_band_eV": {"HSE06": -0.48, "screened hybrid": 0.19, "r²SCAN+rVV10": -0.56, "rev-vdW-DF2": -0.87, "r²SCAN+rVV10 with spin–orbit coupling": -0.56}, "notes_on_the_results": {"caution": ["In HSE06 the perfect sheet's own level for trapped electrons is deeper than this one or within 0.2 eV of it, so in this step the defect holds them little better, if at all."]}}], "agreement_of_the_methods": "HSE06, r²SCAN+rVV10 and rev-vdW-DF2 agree on the sign of the formation energy from the elements, and span 0.32 eV, or 7% of the largest. HSE06, screened hybrid, r²SCAN+rVV10 and rev-vdW-DF2 agree on its charge at mid-gap. From the vacuum, the 4 functionals' (+1/0) levels span 0.23 eV, or 7% of HSE06's gap. From the vacuum, the 4 functionals' (0/-1) levels span 0.20 eV, or 6% of HSE06's gap. From the vacuum, the 4 functionals' (-1/-2) levels span 0.18 eV, or 6% of HSE06's gap.", "states": [{"charge": 1, "method": "HSE06", "net_spin_μB": 0, "structure": "One C lies 0.06 Å inwards from a site of Ga, with 3 S at 1.88 Å and 1 Ga at 2.09 Å. Around a taken site of Ga, S–S has closed from 3.60 to 2.93 Å (×3), Ga–S has closed from 4.09 to 3.36 Å and Ga–S has closed from 4.09 to 3.37 Å (×2).", "Bader_charges_e": ["C -0.46"], "one_electron_levels_in_the_gap_eV": {"HSE06": ["2.78: empty, 49% on S, 41% on Ga, 10% on C", "3.10 (×2): empty, 60% on Ga, 39% on S"], "r²SCAN+rVV10 with spin–orbit coupling": ["2.17 (×2): empty", "2.65 (×4): empty"]}, "charge_correction_eV": 0.77, "nearest_atoms": ["C 0.00 0.00 1.10", "S 0.00 1.69 1.92", "S 1.46 -0.85 1.92", "S -1.46 -0.84 1.92", "Ga 0.00 0.00 -0.99", "Ga -1.88 3.06 1.13", "Ga 1.88 3.06 1.13", "Ga 1.71 -3.16 1.13", "Ga 3.59 0.09 1.13", "Ga -1.71 -3.16 1.13", "Ga -3.59 0.09 1.13"]}, {"charge": 0, "method": "HSE06", "net_spin_μB": 1, "structure": "One C lies 0.30 Å inwards and 0.64 Å sideways from a site of Ga, with 2 S at 1.78 Å and 1 Ga at 2.00 Å. From it, that site's other neighbours are 1 S at 3.15 Å. Around a taken site of Ga, S–S has closed from 3.60 to 2.88 Å and Ga–S has closed from 4.09 to 3.37 Å (×2).", "largest_moments_μB": ["C 0.54", "S 0.08", "S 0.08", "S 0.06"], "Bader_charges_e": ["C -0.59"], "one_electron_levels_in_the_gap_eV": {"HSE06": ["0.06: up, filled, 59% on S, 31% on Ga, 10% on C", "0.34: up, filled, 60% on S, 22% on Ga, 18% on C", "0.21: down, filled, 68% on S, 31% on Ga", "2.29: down, empty, 42% on C, 34% on S, 25% on Ga"], "r²SCAN+rVV10 with spin–orbit coupling": ["0.07: filled", "0.21: filled", "0.42: filled", "1.84: empty"]}, "nearest_atoms": ["C 0.00 0.00 0.90", "S 1.44 -0.35 1.89", "S -1.44 -0.35 1.89", "Ga 0.00 0.50 -1.04", "S 0.00 2.78 2.38", "Ga -1.76 -2.59 1.12", "Ga 1.76 -2.59 1.12", "Ga 3.52 0.73 1.13", "Ga -3.52 0.74 1.13", "Ga -1.72 3.79 1.37", "Ga 1.72 3.79 1.37"], "next_states_found": [{"higher_by_eV": {"HSE06": 0.87}, "net_spin_μB": 1, "structure": "One C lies 0.06 Å inwards from a site of Ga, with 3 S at 1.93 and 1.95 (×2) Å and 1 Ga at 2.09 Å. Around a taken site of Ga, S–S has closed from 3.60 to 3.04 Å (×2), S–S has closed from 3.60 to 3.06 Å, Ga–S has closed from 4.09 to 3.39 Å, Ga–S has closed from 4.09 to 3.40 Å and Ga–S has closed from 4.09 to 3.41 Å."}]}, {"charge": -1, "method": "HSE06", "net_spin_μB": 0, "structure": "One C lies 0.41 Å inwards and 0.93 Å sideways from a site of Ga, with 2 S at 1.80 Å and 1 Ga at 1.93 Å. From it, that site's other neighbours are 1 S at 3.53 Å. Around a taken site of Ga, S–S has closed from 3.60 to 2.88 Å and Ga–S has closed from 4.09 to 3.31 Å (×2).", "Bader_charges_e": ["C -0.78"], "one_electron_levels_in_the_gap_eV": {"HSE06": ["0.09: filled, 66% on S, 34% on Ga", "0.13: filled, 63% on S, 37% on Ga", "0.29: filled, 69% on S, 30% on Ga", "1.19: filled, 45% on C, 34% on S, 21% on Ga"], "r²SCAN+rVV10 with spin–orbit coupling": ["0.11 (×4): filled", "0.32 (×2): filled", "1.18 (×2): filled"]}, "charge_correction_eV": 0.77, "nearest_atoms": ["C 0.00 0.00 0.78", "S -1.44 -0.06 1.86", "S 1.44 -0.06 1.86", "Ga 0.00 0.71 -1.02", "S 0.00 3.11 2.46", "Ga 1.75 -2.22 1.13", "Ga -1.75 -2.22 1.13", "Ga 3.47 1.02 1.14", "Ga -3.47 1.02 1.14", "Ga 1.78 -2.24 -1.30", "Ga -1.78 -2.24 -1.30", "S 1.78 -0.13 -2.29", "S -1.78 -0.13 -2.29", "Ga -1.70 4.06 1.38", "Ga 1.70 4.07 1.38", "S 0.00 -3.26 2.26"]}, {"charge": -2, "method": "HSE06", "net_spin_μB": 1, "structure": "One Ga lies 0.14 Å inwards and 1.00 Å sideways from a site of Ga, with 1 C at 2.06 Å, 2 S at 2.24 and 2.40 Å and 1 Ga at 2.45 Å. From it, that site's other neighbours are 1 S at 3.37 Å. One C lies 0.65 Å inwards and 1.09 Å sideways from a site of Ga, with 1 S at 1.74 Å and 2 Ga at 1.96 and 2.06 Å. From it, that site's other neighbours are 2 S at 3.26 and 3.61 Å. Around a taken site of Ga, Ga–S has closed from 4.09 to 3.38 Å. Those two sites are 3.59 Å apart, in one plane of atoms. The sheet bends by 0.2 Å across the cell.", "largest_moments_μB": ["C 0.57", "S 0.11", "S 0.06"], "Bader_charges_e": ["Ga +1.04", "C -0.91"], "one_electron_levels_in_the_gap_eV": {"HSE06": ["0.06: up, filled, 62% on S, 36% on Ga", "0.13: up, filled, 61% on S, 38% on Ga", "0.24: up, filled, 61% on S, 37% on Ga", "0.33: up, filled, 67% on S, 31% on Ga", "0.46: up, filled, 78% on S, 17% on Ga, 5% on C", "0.64: up, filled, 56% on S, 31% on Ga, 13% on C", "0.87: up, filled, 53% on S, 34% on C, 13% on Ga", "0.02: down, filled, 65% on S, 33% on Ga", "0.09: down, filled, 62% on S, 36% on Ga", "0.14: down, filled, 62% on S, 38% on Ga", "0.25: down, filled, 62% on S, 37% on Ga", "0.36: down, filled, 67% on S, 32% on Ga", "0.53: down, filled, 79% on S, 19% on Ga", "0.76: down, filled, 64% on S, 25% on Ga, 12% on C", "3.02: down, empty, 38% on C, 32% on S, 30% on Ga"], "r²SCAN+rVV10 with spin–orbit coupling": ["0.04 (×2): filled", "0.08 (×2): filled", "0.13 (×2): filled", "0.24 (×2): filled", "0.38 (×2): filled", "0.57: filled", "0.63: filled", "0.70: filled", "0.86: filled", "0.99: filled", "2.56: empty"]}, "charge_correction_eV": 3.14, "nearest_atoms": ["Ga 0.62 1.37 1.15", "C 0.22 -0.57 0.58", "S 0.82 -1.70 1.77", "Ga -0.63 -0.81 -1.16", "S -0.89 1.57 2.78", "Ga 0.91 2.29 -1.10", "S -2.62 -1.87 2.39", "S 2.74 1.13 2.26", "S 0.98 4.46 2.43", "Ga 2.92 -0.85 1.12", "Ga 2.82 -0.83 -1.34", "Ga -2.54 2.29 1.49", "S 1.04 -1.88 -2.45", "Ga 0.89 -3.93 1.04", "Ga 4.45 2.30 1.22", "Ga -4.35 -0.84 1.43", "S -0.88 1.24 -2.24", "Ga -0.77 5.40 1.40", "Ga -2.67 -3.83 1.34", "Ga 2.65 5.42 1.34"]}], "lowest_neutral_shapes_of_the_search": [{"method": "r²SCAN+rVV10, roughly, in the small cell", "above_the_lowest_eV": 0.0, "net_spin_μB": 1, "structure": "One C lies 0.28 Å inwards and 0.60 Å sideways from a site of Ga, with 2 S at 1.79 Å and 1 Ga at 1.99 Å. From it, that site's other neighbours are 1 S at 3.06 Å. Around a taken site of Ga, S–S has closed from 3.58 to 2.90 Å and Ga–S has closed from 4.07 to 3.37 Å (×2)."}, {"method": "r²SCAN+rVV10, roughly, in the small cell", "above_the_lowest_eV": 0.67, "net_spin_μB": 1, "structure": "One Ga lies 1.21 Å inwards and 0.61 Å sideways from a site of Ga, with 1 C at 1.92 Å and 4 S at 2.50 Å. From it, that site's other neighbours are 1 S at 3.14 Å. One C lies 1.22 Å inwards and 1.31 Å sideways from a site of Ga, with 2 S at 1.75 Å and 1 Ga at 1.92 Å. A site of Ga is empty, and around it S–S is 3.21 and 3.56 (×2) Å, against 3.58 Å in the perfect sheet. Those two sites are 2.44 Å apart, one above the other."}], "run_times": ["r²SCAN+rVV10 single point in our DFT code (48 atoms): 14 s on 4 vCPUs (AMD EPYC).", "r²SCAN+rVV10 rough relaxations of the search, up to eight in turn, in our DFT code, 16 runs (48 atoms): 49 to 1,063 s each on 4 vCPUs (AMD EPYC 9755).", "relaxations with a learned potential, and not DFT (48 atoms): 2 s on one shared H100.", "r²SCAN+rVV10 single point in our DFT code, 6 runs (144 atoms): 38 to 193 s each on 16 vCPUs (AMD EPYC, AMD EPYC 9755, Intel Xeon 6975P-C).", "r²SCAN+rVV10 relaxation in our DFT code, 8 runs (144 atoms): 94 to 619 s each on 16 vCPUs (AMD EPYC 9755, Intel Xeon 6975P-C).", "HSE06 single point in our DFT code (144 atoms): 14 s on one H200.", "HSE06 relaxation in our DFT code, 10 runs (144 atoms): 12 to 30 s each on one H100.", "HSE06 search for a lower electronic state in our DFT code, 4 runs (144 atoms): 36 to 47 s each on one H100.", "r²SCAN+rVV10 search for a lower electronic state in our DFT code, 4 runs (144 atoms): 252 to 384 s each on 16 vCPUs (AMD EPYC 9755, Intel Xeon 6975P-C).", "screened hybrid single point in our DFT code (144 atoms): 35 s on one H200.", "screened hybrid single point with a search for a lower electronic state in our DFT code, 4 runs (144 atoms): 46 to 109 s each on one H100.", "rev-vdW-DF2 single point in our DFT code (144 atoms): 43 s on 16 vCPUs (AMD EPYC).", "rev-vdW-DF2 relaxation with a search for a lower electronic state in our DFT code, 4 runs (144 atoms): 122 to 397 s each on 16 vCPUs (AMD EPYC 9755).", "r²SCAN+rVV10 spin–orbit single point in our DFT code (144 atoms): 12 s on one H200.", "r²SCAN+rVV10 spin–orbit single point with a search for a lower electronic state in our DFT code, 4 runs (144 atoms): 16 to 36 s each on one H100."]}